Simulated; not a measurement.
{"formula": "SbF3", "space_group": "Ama2", "property": "relaxed structure and ground state", "method": {"name": "PBEsol", "program": "dft", "in_general": "The crystal is relaxed with density functional theory in a plane-wave PAW code, using PBEsol, a GGA functional, with spin. DFT starts from a learned potential's guess (PET-MAD or PET-OMat) where that lies near the starting structure, and from the starting structure too where the guess goes far. A few collinear magnetic orders are tried wherever a moment survives, and the relaxation keeps the starting symmetry unless such an order lowers it. All this is at 0 K, for perfectly ordered crystals, without zero-point energy, spin–orbit coupling, a Hubbard U or long-range dispersion forces."}, "values": {"volume_Å3_per_atom": 16.28, "density_g_per_cm3": 4.56, "formation_energy_eV_per_atom": -2.311, "band_gap_eV": 4.41, "least_direct_gap_eV": 4.72, "magnetic_order": "none"}, "structure": {"cell": {"a": 7.031, "b": 7.436, "c": 4.983}, "sites": [["Sb", "4b", 0.25, 0.2115, 0], ["F", "4b", 0.25, 0.4566, 0.1527], ["F", "8c", 0.0629, 0.302, 0.7324]], "relaxed_in": "PBEsol", "starting_structure": "a measured one from the Crystallography Open Database", "before_relaxation": {"space_group": "Ama2", "cell": {"a": 7.26, "b": 7.46, "c": 4.95}, "sites": [["Sb", "4b", 0.25, 0.2138, 0], ["F", "4b", 0.25, 0.4474, 0.153], ["F", "8c", 0.0685, 0.294, 0.7398]]}}, "measured": ["Measured at an unlisted temperature: a = 7.260 Å, b = 7.460 Å and c = 4.950 Å (Journal of the Chemical Society A: Inorganic, Physical, Theoretical, page 2751, 1970; COD 1527327). The relaxed volume is 2.8% smaller. In the measured cell, the relaxed fractional coordinates put every atom within 0.08 Å of its measured place. One Sb atom's 3 nearest F in the measured crystal lie at a mean of 1.92 Å, and in the relaxed one the same atoms lie at a mean of 1.99 Å. Either the calculation or the measurement may be at fault, since published coordinates are often much less sure than the cell."], "notes_on_the_results": {"notes": ["Relaxed SbF₃: space group Ama2, 8 atoms in the primitive cell, 16.28 Å³ per atom, 4.56 g/cm³", "Neighbours: Sb has 6 F (3 at 1.97 to 1.99 and 3 at 2.49 to 2.57 Å) [SbF₃ trigonal pyramid]. F1 has 2 Sb at 1.97 and 2.57 Å (160° apart). F2 has 2 Sb at 1.99 and 2.49 Å (152° apart).", "The strongest bonds, judged by their lengths, form layers, and the shortest contact between those is Sb–F at 2.57 Å.", "Formation energy: −2.311 eV per atom, from rhombohedral Sb (space group R-3m) and F₂ molecules.", "Magnetism: no moments survive from a start with parallel spins.", "Band gap (PBEsol): 4.41 eV, indirect, from the zone-boundary point k = (0, 1, 0) to Γ. The least direct gap is 4.72 eV, at a point near k = (0.19, 0.81, 0). Here k is in the reciprocal axes of the conventional cell."]}, "run_times": {"this_calculation": ["PBEsol single point (8 atoms, 96 k-points, spin-polarised): 8 s on 4 vCPUs (AMD EPYC).", "PBEsol relaxation, 2 runs (8 atoms): 11 s (288 k-points, 2 steps) and 15 s (96 k-points, 10 steps) on 4 vCPUs (AMD EPYC).", "PBEsol single point with band energies, 2 runs (8 atoms, 96 k-points): 7 s (bands at 18 k-points) and 13 s (bands at 78 k-points) on 4 vCPUs (AMD EPYC).", "Together these used 3.6 vCPU-minutes."]}}